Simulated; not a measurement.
{"formula": "(ClO2)RhF5", "space_group": "P2_1/c", "property": "electric field gradients and quadrupole couplings", "method": {"name": "r²SCAN+rVV10", "program": "dft", "known_error": "In our tests on 74 crystals, none a known magnet or with a U, 83 quadrupole couplings lay typically 10% from the measured ones, but small ones can be far off, and in four salts with nearly degenerate d orbitals Fe's Mössbauer splittings were mostly 1.6 to 3 times too large."}, "notes": ["The gradients are for atoms at rest. Vzz is the tensor's principal value of largest size. A coupling is the size of eQVzz/h, for the isotope's tabulated quadrupole moment Q (Stone, IAEA, INDC(NDS)-0833, 2021). A site's number counts its element's sites in the structure's order.", "The gradients are those of the magnetic state, whose order, uneven filling of the orbitals or slight distortion can give a site a gradient or an asymmetry that the structure's symmetry forbids. Where it makes a site's atoms differ, the largest is given. An NQR line leaves out the hyperfine field of that order, which would split it.", "The remaining notes are on the crystal's structure and ground state.", "Without a U, the gap in r²SCAN+rVV10 of a compound with moments on an open d shell can be several times too narrow.", "r²SCAN+rVV10 can choose the wrong magnetic order, or give one to a crystal that really has none."], "caution": "The crystal's structure or ground state is in some doubt; see the notes after the results.", "values": {"sites": {"Rh": {"Vzz_1e21_V_per_m2": -17.0, "asymmetry": 0.62}, "Cl": {"Vzz_1e21_V_per_m2": -18.7, "asymmetry": 0.36, "Vzz_axis": "at 58° to its shortest bond (to O)", "isotope": "35Cl", "quadrupole_coupling_size_MHz": 37.0, "highest_NQR_line_MHz": 18.9}, "O1": {"Vzz_1e21_V_per_m2": -15.2, "asymmetry": 0.49, "isotope": "17O", "quadrupole_coupling_size_MHz": 9.38, "highest_NQR_line_MHz": 2.7}, "O2": {"Vzz_1e21_V_per_m2": -15.1, "asymmetry": 0.48, "isotope": "17O", "quadrupole_coupling_size_MHz": 9.37, "highest_NQR_line_MHz": 2.7}, "F1": {"Vzz_1e21_V_per_m2": 19.8, "asymmetry": 0.35}, "F2": {"Vzz_1e21_V_per_m2": 16.9, "asymmetry": 0.48}, "F3": {"Vzz_1e21_V_per_m2": 16.3, "asymmetry": 0.32}, "F4": {"Vzz_1e21_V_per_m2": 21.4, "asymmetry": 0.28}, "F5": {"Vzz_1e21_V_per_m2": 18.0, "asymmetry": 0.7}}}, "structure": {"cell": {"a": 7.355, "b": 4.986, "c": 14.299, "beta": 117.1}, "sites": [["Rh", "4e", 0.0733, 0.0026, 0.3521], ["Cl", "4e", 0.3084, 0.4975, 0.5987], ["O", "4e", 0.3857, 0.1457, 0.1949], ["O", "4e", 0.4533, 0.6409, 0.5784], ["F", "4e", 0.0441, 0.6939, 0.4176], ["F", "4e", 0.1042, 0.1606, 0.7884], ["F", "4e", 0.1686, 0.6403, 0.1485], ["F", "4e", 0.25, 0.1435, 0.4886], ["F", "4e", 0.303, 0.6319, 0.8464]], "relaxed_in": "r²SCAN+rVV10", "starting_structure": "a guess, made by putting other elements into another crystal's structure, and relaxing or resizing it with learned potentials"}, "ground_state": {"method": "r²SCAN+rVV10", "program": "dft", "energy_above_hull_meV_per_atom": 0, "magnetic_order": "ferromagnetic", "kind_of_order_is_decided_in_this_method": false}, "notes_on_the_results": {"notes": ["By Löwdin's projections, Cl's p orbital along the axis of Vzz holds 1.27 electrons, and the two across it 1.04 each on average. These counts move charge from anions to cations, so they compare only between sites with like neighbours, and to about 0.03 electron. In our tests such counts followed large changes of a gradient, but not always those of about 10%.", "The remaining notes are on the crystal's structure and ground state.", "The magnetic order is undecided, since the lowest states are too close to rank with confidence.", "The gap depends on the order: in r²SCAN+rVV10 and on the same k-points, another state, with opposed spins and no net moment, has a gap that is 0.05 eV wider.", "The ground state leaves out spin–orbit coupling, which is strong on Rh, and can change or remove the moments, and with them the order and any gap."]}, "run_times": {"this_property": ["r²SCAN+rVV10 single point with electric field gradients (36 atoms, 96 k-points, spin-polarised): 2.0 min on 16 vCPUs (Intel Xeon).", "r²SCAN+rVV10 single point (36 atoms, 96 k-points, spin-polarised): 1.8 min on 16 vCPUs (Intel Xeon).", "Together these used 62 vCPU-minutes."]}}